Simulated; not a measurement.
{"formula": "BaVF7", "space_group": "P2_1/m", "property": "relaxed structure and formation energy", "method": {"name": "r²SCAN", "program": "dft", "known_error": "On oxides and halides in our tests, it missed measured formation enthalpies by 0.07 eV per atom and volumes by 1% on average. Its competing phases and elements may have used any of our builds. Put on one zero, their energies agreed within 0.13 meV per atom in nine of ten, but about one magnetic run in fifty ended in another state."}, "notes": ["The hull is built from a list of measured and predicted phases of these elements, in the same method. Most of those were relaxed by a learned potential and then loosely by DFT, which in a few left the potential's cell as it was.", "In our tests the cohesive energies of 22 transition metals missed by 0.4 eV per atom on average, and a compound carries its elements' errors in proportion.", "A label such as F1 counts that element's sites, in the structure's order.", "The formation energy is relative to bcc Ba, bcc V and F₂ molecules.", "Our list of phases has no other structure of this formula, so none was compared.", "The gap of a halide in r²SCAN is typically 25 to 35% too narrow, by our tests."], "values": {"formation_energy_eV_per_atom": -3.354, "energy_above_hull_meV_per_atom": 46, "cohesive_energy_eV_per_atom": 4.78, "band_gap_eV": 2.73, "gap_is_direct": false, "least_direct_gap_eV": 2.76, "density_g_per_cm3": 4.36, "volume_Å3_per_atom": 13.61, "magnetic_order": "none", "dimensions_of_bonding": 3, "is_polar": false, "nearest_neighbours_Å": {"V–F": 1.78, "Ba–F": 2.68}, "neighbours": {"Ba": "10 F at 2.68 to 2.86 Å [1 more F at 3.46 Å]", "V": "7 F at 1.78 to 1.93 Å", "F1, F3 and F5": "1 V at 1.78 to 1.87 Å and 1 Ba at 2.69 to 2.79 Å", "F2 and F4": "1 V at 1.92 to 1.93 Å and 2 Ba at 2.68 to 2.86 Å"}, "shortest_distances_of_other_pairs_Å": {"Ba–V": 3.67}, "lowest_mixture_of_other_formulas": [{"formula": "BaV2F12", "space_group": "C2", "share_of_atoms": 0.833, "formation_energy_eV_per_atom": -3.242, "structure_is_by_analogy": true}, {"formula": "BaF2", "space_group": "Fm-3m", "share_of_atoms": 0.167, "formation_energy_eV_per_atom": -4.183, "structure_is_from": "the Materials Project"}], "energy_above_that_mixture_meV_per_atom": 46}, "structure": {"cell": {"a": 4.858, "b": 7.386, "c": 6.846, "beta": 94.19}, "sites": [["Ba", "2e", 0.0366, 0.25, 0.3138], ["V", "2e", 0.4503, 0.25, 0.7842], ["F", "2e", 0.1606, 0.25, 0.9338], ["F", "2e", 0.5684, 0.25, 0.5229], ["F", "2e", 0.6094, 0.25, 0.0417], ["F", "4f", 0.1988, 0.082, 0.6503], ["F", "4f", 0.342, 0.5512, 0.2097]], "relaxed_in": "r²SCAN", "before_relaxation": {"source": "a guess, made by putting other elements into a known structure and scaling its cell", "space_group": "P2_1/m", "cell": {"a": 4.968, "b": 7.349, "c": 6.854, "beta": 94.22}, "sites": [["Ba", "2e", 0.0314, 0.25, 0.3159], ["V", "2e", 0.4633, 0.25, 0.7825], ["F", "2e", 0.1615, 0.25, 0.953], ["F", "2e", 0.5841, 0.25, 0.5052], ["F", "2e", 0.6449, 0.25, 0.0535], ["F", "4f", 0.1921, 0.0746, 0.6407], ["F", "4f", 0.3223, 0.5257, 0.2144]]}}, "notes_on_the_results": {"notes": ["DFT reaches this structure both by itself and after a learned potential has taken the relaxation's first steps. No distortion of lower symmetry was looked for, except any that an order of spins or orbitals brings, so the crystal may be unstable against one.", "Through its 10 F, Ba shares a face with 1 V, edges with 2 Ba, and corners with 2 Ba and 7 V. Through its 7 F, V shares a face with 1 Ba, and corners with 7 Ba.", "No moments survive from a start with parallel spins.", "The band gap is indirect, from Γ to the zone-boundary point k = (0, 0, 0.5). The least direct gap lies at Γ. Here k is in the reciprocal axes of the conventional cell."]}, "run_times": {"relaxation_and_ground_state": ["The learned potential PET-OMat, first guess at the structure, which DFT may not use (18 atoms): 10 s on 4 vCPUs (Intel Xeon).", "r²SCAN single point, 2 runs (18 atoms, 45 k-points, spin-polarised): 24 to 25 s each on 4 vCPUs (AMD EPYC).", "r²SCAN single point (18 atoms, 168 k-points): 8 s on 16 vCPUs (AMD EPYC).", "r²SCAN relaxation (18 atoms, 45 k-points, 7 steps): 7 s on 16 vCPUs (AMD EPYC).", "r²SCAN relaxation (18 atoms, 24 k-points, 5 steps): 18 s on 4 vCPUs (AMD EPYC).", "r²SCAN single point with band energies (18 atoms, 45 k-points, bands at 109 k-points): 13 s on 16 vCPUs (AMD EPYC).", "r²SCAN single point with band energies, 2 runs (18 atoms, 45 k-points): 15 s (bands at 11 k-points) and 16 s (bands at 22 k-points) on 4 vCPUs (AMD EPYC).", "Together these used 15 vCPU-minutes."]}}